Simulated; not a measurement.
{"formula": "Ba3Sn2O7", "space_group": "I4/mmm", "property": "electronic permittivity and Born charges", "method": {"name": "HSE06 perturbation theory, with the ions held, on the structure from r²SCAN", "program": "dft", "known_error": "In our tests of HSE06 on 19 crystals without moments, the electronic permittivity was typically 2% from the measured one, and at worst 35% too low."}, "notes": ["The indices and the reflectance, at normal incidence, hold well below the gap and above the vibrations, and the polarisability is by Clausius and Mossotti's relation. A single permittivity is a mean over directions, and the single index and the reflectance follow from the mean electronic permittivity. The principal indices are listed lowest first, and the birefringence is their spread.", "Tensors have x along a and y in the plane of a and b, and a Born tensor is that of the atom at its site's listed position, with a row for each direction of the field. An element's sites are numbered in the structure's order.", "The structure's stability wasn't tested in HSE06.", "The values leave out spin–orbit coupling.", "The remaining notes are on the crystal's structure and ground state.", "The gap in r²SCAN is typically 20 to 30% too narrow, by our tests."], "structure": {"cell": {"a": 4.148, "c": 21.563}, "sites": [["Ba", "2a", 0, 0, 0], ["Ba", "4e", 0, 0, 0.1853], ["Sn", "4e", 0, 0, 0.4038], ["O", "2b", 0, 0, 0.5], ["O", "4e", 0, 0, 0.3083], ["O", "8g", 0, 0.5, 0.0952]], "relaxed_in": "r²SCAN", "starting_structure": "a calculated one from the Open Quantum Materials Database"}, "values": {"electronic_permittivity": 3.93, "refractive_index": 1.98, "principal_refractive_indices": [1.979, 1.979, 1.99], "birefringence": 0.011, "reflectance_below_the_gap": 0.109, "electronic_polarisability_Å3_per_formula_unit": 21.9, "electronic_permittivity_tensor": [[3.92, 0, 0], [0, 3.92, 0], [0, 0, 3.96]], "born_charges_e": [{"site": "Ba1", "mean": 2.73, "tensor": [[2.77, 0, 0], [0, 2.77, 0], [0, 0, 2.65]]}, {"site": "Ba2", "mean": 2.7, "tensor": [[2.59, 0, 0], [0, 2.59, 0], [0, 0, 2.94]]}, {"site": "Sn", "mean": 4.32, "tensor": [[4.48, 0, 0], [0, 4.48, 0], [0, 0, 4.01]]}, {"site": "O1", "mean": -2.37, "tensor": [[-1.94, 0, 0], [0, -1.94, 0], [0, 0, -3.24]]}, {"site": "O2", "mean": -2.38, "tensor": [[-2.12, 0, 0], [0, -2.12, 0], [0, 0, -2.9]]}, {"site": "O3", "mean": -2.41, "tensor": [[-3.34, 0, 0], [0, -2.02, 0], [0, 0, -1.88]]}]}, "ground_state": {"method": "r²SCAN", "program": "dft", "energy_above_hull_meV_per_atom": 0, "magnetic_order": "none"}, "notes_on_the_results": {"notes": ["The field's k-mesh was a little too coarse. So the response is corrected by two thirds of the change that r²SCAN shows from that mesh to a converged one, since HSE06's electronic permittivity changed by about that share in our tests. Uncorrected, its mean is 3.89."]}, "run_times": {"this_property": ["HSE06 single point (12 atoms, 25 k-points): 20 s on 16 vCPUs (Intel Xeon).", "HSE06 DFPT permittivity and Born charges with their ground state (12 atoms, 25 k-points): 2.8 min on 16 vCPUs (AMD EPYC).", "r²SCAN DFPT permittivity and Born charges with their ground state (12 atoms, 25 k-points): 68 s on 4 vCPUs (Intel Xeon).", "r²SCAN DFPT permittivity and Born charges with their ground state (12 atoms, 100 k-points, 240-point k-mesh for the field's response in a reduced basis): 2.8 min on 16 vCPUs (Intel Xeon).", "Together these used 99 vCPU-minutes."]}}